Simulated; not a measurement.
{"formula": "CoSe2", "space_group": "Pa-3", "property": "phonon spectrum", "method": {"name": "harmonic phonons by finite displacements in r²SCAN", "program": "The DFT code for the forces and phonopy 4.13 for the interpolation, with our own scripts for the force constants and sums", "known_error": "In our tests on crystals that r²SCAN makes magnetic metals, the highest optical frequency at Γ, without any longitudinal shift, was typically 4% from the measured one and at worst 19% (12 crystals), but it gave a stable ferromagnet (hcp Co) a large imaginary mode in two programs."}, "notes": ["The force constants are from frozen waves at 4 distinct wavevectors, on a superlattice that is at least 11 Å across.", "The electrons are smeared by 0.15 eV, which weakens any anomaly that comes from the Fermi surface.", "The sums over the modes are given whether or not the crystal survives to each temperature, and leave out anharmonicity, thermal expansion, the electrons' part and the spins' part.", "The k-points can move a metal's low modes far: in our tests a denser mesh raised one by half in one metal, and made a large imaginary one real in another.", "The spectrum is that of this magnetic state, and weak moments that the real metal lacks could hide an instability.", "An instability that the Fermi surface causes between the calculated wavevectors could be missed, as could a weak one to a uniform strain.", "The Debye temperature is that of a Debye spectrum with the same mean frequency, and can lie far from the usual one, which rests on the sound waves.", "The dispersion's lines are in the reciprocal axes of the conventional cell, and run from Γ up to the wave that doubles the primitive cell. A point with * is interpolated, which is least sure for the lowest branches, and can make a real mode imaginary.", "The remaining notes are on the crystal's structure and ground state.", "A real form can lie above another if it is made at high pressure or temperature. DFT can also misrank two forms, as r²SCAN puts rutile above anatase, and hcp Co above bcc.", "Without a U, r²SCAN can turn an insulating sulfide or selenide with moments into a metal, as r²SCAN did GaV₄S₈ in our tests, though most such metals had no gap in HSE06 either.", "r²SCAN can give a metal moments that are too large, or that the real one lacks, and can choose the wrong order."], "caution": "Some of these results are doubtful; see the notes after them.", "values": {"has_imaginary_modes": false, "highest_frequency_cm-1": 247, "optical_frequencies_at_gamma_cm-1": [121, 121, 121, 128, 142, 142, 158, 158, 158, 162, 162, 174, 174, 174, 182, 182, 182, 199, 199, 199, 205, 206, 216, 216, 216, 220, 220, 239, 239, 239, 241, 241, 241], "frequencies_at_zone_boundary_cm-1": {"X": [77, 77, 79, 79, 130, 130, 139, 139, 141, 141, 154, 154, 157, 157, 159, 159, 176, 176, 185, 185, 205, 205, 213, 213, 214, 214, 223, 223, 231, 231, 232, 232, 237, 237, 246, 246], "M": [109, 109, 109, 109, 116, 116, 116, 116, 145, 145, 145, 145, 154, 154, 154, 154, 171, 171, 171, 171, 207, 207, 207, 207, 223, 223, 223, 223, 229, 229, 229, 229, 244, 244, 244, 244], "R": [117, 117, 117, 117, 130, 130, 130, 130, 138, 138, 138, 138, 144, 144, 144, 144, 176, 176, 176, 176, 198, 198, 198, 198, 222, 222, 222, 222, 229, 229, 229, 229, 247, 247, 247, 247]}, "dispersion_cm-1": {"(ζ, 0, 0)": {"ζ = 0": [0, 0, 0, 121, 121, 121, 128, 142, 142, 158, 158, 158, 162, 162, 174, 174, 174, 182, 182, 182, 199, 199, 199, 205, 206, 216, 216, 216, 220, 220, 239, 239, 239, 241, 241, 241], "ζ = 1/4*": [40, 41, 72, 106, 113, 125, 131, 139, 143, 154, 155, 158, 161, 164, 164, 168, 175, 178, 181, 187, 204, 205, 208, 209, 211, 213, 216, 217, 223, 225, 236, 237, 238, 241, 244, 244], "ζ = 1/2": [77, 77, 79, 79, 130, 130, 139, 139, 141, 141, 154, 154, 157, 157, 159, 159, 176, 176, 185, 185, 205, 205, 213, 213, 214, 214, 223, 223, 231, 231, 232, 232, 237, 237, 246, 246]}, "(ζ, ζ, 0)": {"ζ = 0": [0, 0, 0, 121, 121, 121, 128, 142, 142, 158, 158, 158, 162, 162, 174, 174, 174, 182, 182, 182, 199, 199, 199, 205, 206, 216, 216, 216, 220, 220, 239, 239, 239, 241, 241, 241], "ζ = 1/4*": [57, 66, 89, 113, 115, 118, 127, 134, 142, 148, 150, 152, 157, 160, 166, 169, 174, 175, 181, 183, 204, 205, 208, 210, 216, 217, 218, 221, 224, 228, 233, 235, 237, 242, 243, 245], "ζ = 1/2": [109, 109, 109, 109, 116, 116, 116, 116, 145, 145, 145, 145, 154, 154, 154, 154, 171, 171, 171, 171, 207, 207, 207, 207, 223, 223, 223, 223, 229, 229, 229, 229, 244, 244, 244, 244]}, "(ζ, ζ, ζ)": {"ζ = 0": [0, 0, 0, 121, 121, 121, 128, 142, 142, 158, 158, 158, 162, 162, 174, 174, 174, 182, 182, 182, 199, 199, 199, 205, 206, 216, 216, 216, 220, 220, 239, 239, 239, 241, 241, 241], "ζ = 1/4*": [75, 75, 103, 119, 121, 121, 123, 131, 131, 147, 149, 149, 153, 153, 164, 169, 169, 175, 179, 179, 205, 206, 206, 210, 219, 219, 220, 224, 224, 230, 232, 232, 238, 244, 244, 245], "ζ = 1/2": [117, 117, 117, 117, 130, 130, 130, 130, 138, 138, 138, 138, 144, 144, 144, 144, 176, 176, 176, 176, 198, 198, 198, 198, 222, 222, 222, 222, 229, 229, 229, 229, 247, 247, 247, 247]}}, "density_of_states": {"bin_width_cm-1": 20, "percent_of_modes": [0, 0, 1, 2, 4, 6, 11, 17, 11, 4, 16, 20, 9]}, "mean_frequency_cm-1": 177, "mean_frequency_by_element_cm-1": {"Co": 195, "Se": 168}, "debye_temperature_of_the_mean_frequency_K": 340, "widest_gap_cm-1": 11, "branch_groups": [{"branches": 20, "range_cm-1": [0, 187], "kinetic_energy_percent": {"Se": 82, "Co": 18}}, {"branches": 16, "range_cm-1": [198, 247], "kinetic_energy_percent": {"Co": 53, "Se": 47}}], "zero_point_energy_meV_per_atom": 33.0, "vibrational_free_energy_meV_per_atom": {"50 K": 33, "100 K": 30, "200 K": 14, "298 K": -13, "600 K": -139, "1000 K": -365}, "vibrational_entropy_J_per_K_mol_atoms": {"50 K": 1.9, "100 K": 8.8, "200 K": 21.8, "298 K": 30.8, "600 K": 47.7, "1000 K": 60.3}, "isochoric_heat_capacity_J_per_K_mol_atoms": {"50 K": 5.2, "100 K": 14.9, "200 K": 21.7, "298 K": 23.4, "600 K": 24.5, "1000 K": 24.8}, "isochoric_specific_heat_at_298_K_J_per_g_K": 0.323, "mean_on_site_force_constant_N_per_m": {"Co": 139, "Se": 143}, "rms_displacement_along_one_axis_at_298_K_Å": {"Co": 0.07, "Se": 0.07}, "rms_displacement_along_one_axis_at_0_K_Å": {"Co": 0.04, "Se": 0.038}}, "measured": ["Measured: Debye temperature 345 K (calorimetric, low-temperature specific heat).", "Measured: heat capacity 75.6 J/(mol K) (298.15 K, extrapolated from heat capacity measurements).", "Measured: heat capacity 75.6 J/(mol K) (298 K, slightly extrapolated from data up to 282 K, read from graph).", "Measured: standard entropy 97.2 J/(mol K) (298 K, slightly extrapolated from data up to 282 K, read from graph).", "Measured: standard entropy 32.4 J/(K·mol of atoms) (298 K, slightly extrapolated from data up to 282 K, read from graph)."], "structure": {"cell": {"a": 5.886}, "sites": [["Co", "4a", 0, 0, 0], ["Se", "8c", 0.381, 0.381, 0.381]], "relaxed_in": "r²SCAN", "starting_structure": "a measured one from the Crystallography Open Database"}, "ground_state": {"method": "r²SCAN", "program": "dft", "energy_above_hull_meV_per_atom": 10, "magnetic_order": "ferromagnetic"}, "notes_on_the_results": {"notes": ["The zone's boundary is listed only where a wave doubles the cell. The softest mode there has 74% of its kinetic energy on Se and 26% on Co, and moves the atoms mostly across the wavevector.", "It's calculated as a metal, without LO–TO splitting, so if the real crystal has a gap, the top of each band of modes may be too low.", "The forces are those of its calculated ferromagnetic order at 0 K.", "The remaining notes are on the crystal's structure and ground state.", "The crystal lies 10 meV per atom above another structure of this formula, one from the Materials Project in space group Pnnm.", "The Co ions lie on a symmetry axis and, by a rough count from the net moment, may have their d level partly filled, and no run started from a Jahn–Teller distortion that alternates from ion to ion. So r²SCAN could have missed a gap that needs such a distortion, or an order of the orbitals or charges."]}, "run_times": {"this_property": ["r²SCAN single point (12 atoms, 432 k-points, spin-polarised): 79 s on 4 vCPUs (Intel Xeon).", "r²SCAN single point, 16 runs (spin-polarised): from 40 s (12 atoms, 432 k-points) to 9.8 min (24 atoms, 216 k-points) on 16 vCPUs, summing to 79 min.", "phonopy, phonon spectrum and thermal properties from given force constants (12 atoms): 1 s on 4 vCPUs (AMD EPYC).", "phonopy, phonon density of states from given force constants (12 atoms): 1 s on 4 vCPUs (AMD EPYC).", "phonopy, phonon dispersion from given force constants (12 atoms): 1 s on 4 vCPUs (AMD EPYC).", "Together these used 21 vCPU-hours."]}}